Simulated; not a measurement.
{"formula": "CaPdAuBi", "space_group": "F-43m", "property": "plasma frequency and Fermi velocity", "method": {"name": "r²SCAN", "program": "The DFT code and BoltzTraP2 26.3.1", "known_error": "In our tests on 28 metals, its plasma frequencies missed the measured ones by 13% in the median and were mostly too high, most of all in the magnets Fe and FeSn, at 1.7 and 2.6 times the measured."}, "notes": ["BoltzTraP2 interpolated the bands from 511 irreducible k-points. The sums over the Fermi surface are at 300 K, without spin–orbit coupling. The plasma frequency is Drude's, unscreened. All electrons are taken to have one mean free path λ, which isn't calculated. Correlations that make electrons heavier are left out."], "structure": {"cell": {"a": 7.029}, "sites": [["Ca", "4a", 0, 0, 0], ["Pd", "4c", 0.25, 0.25, 0.25], ["Au", "4d", 0.75, 0.75, 0.75], ["Bi", "4b", 0.5, 0.5, 0.5]], "relaxed_in": "r²SCAN", "starting_structure": "a calculated one from the Open Quantum Materials Database"}, "values": {"plasma_frequency_eV": 4.37, "rms_fermi_velocity_1e5_m_per_s": 7.17, "resistivity_times_mean_free_path_1e-16_ohm_m2": 19.0}, "ground_state": {"method": "r²SCAN", "program": "dft", "energy_above_hull_meV_per_atom": 132, "magnetic_order": "none"}, "notes_on_the_results": {"notes": ["On their own k-mesh, these sums have 0.31 states per eV and atom at the Fermi level.", "The remaining notes are on the crystal's structure and ground state.", "Spin–orbit coupling takes the ground state's density of states at the Fermi level from 0.32 to 0.25 per eV per atom."]}, "run_times": {"this_property": ["r²SCAN single point with band energies, 7 runs (4 atoms, 8×8×8 k-mesh): from 9 s (bands at 45 k-points) to 25 s (bands at 320 k-points) on 4 vCPUs (AMD EPYC), summing to 1.8 min.", "BoltzTraP2, band interpolation and Boltzmann transport, 4 runs (4 atoms, 3 bands): from 10 s (511 irreducible k-points) to 13 s (45 irreducible k-points) on 4 vCPUs (Intel Xeon), summing to 45 s.", "Together these used 10 vCPU-minutes."]}}